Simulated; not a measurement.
{"formula": "Bi3FeCr2O12", "space_group": "C2/c", "property": "magnetic ground state among collinear orders", "method": {"name": "r²SCAN+U (U = 2.5 eV on Fe and 1 eV on Cr)", "program": "dft", "known_error": "On oxides and halides with a U in our tests, it told rightly whether a magnet has a net moment or is an antiferromagnet in 158 of 184, missed measured ordered moments by 0.3 μB on average, and gave an order to 10 of 11 that really have none. Its competing phases and elements may have used any of our builds. Put on one zero, their energies agreed within 0.13 meV per atom in nine of ten, but about one magnetic run in fifty ended in another state."}, "notes": ["The moments are spins alone, and a site's is that within a sphere whose radius is about 0.4 of its atom's shortest bond.", "A label such as O1 counts that element's sites, in the structure's order.", "The values with spin–orbit coupling rest on a further run, with no atom moved and the spins started along c. All the others leave it out.", "In our tests on oxides, the gap in r²SCAN with a U missed measured ones by 0.5 eV on average, and was about as often too wide as too narrow."], "caution": "Some of these results are doubtful; see the notes after them.", "values": {"magnetic_order": "antiferromagnetic", "kind_of_order_is_decided_in_this_method": true, "net_moment_μB_per_formula_unit": 0.0, "site_moments_μB": {"Fe": [3.86, -3.86], "O1": [0.12, -0.12], "O3": [0.11, -0.11]}, "with_spin_orbit": {"sizes_of_spin_moments_μB": {"Fe": 3.85}}, "without_it_on_the_same_k_points": {"sizes_of_spin_moments_μB": {"Fe": 3.86}}, "list_of_orders": [{"order": "spins opposed in half of the Fe–Fe pairs at 3.60 Å and none at 8.63 Å", "energy_meV_per_magnetic_atom": -4.3}, {"order": "the ground state's order (spins opposed in half of the Fe–Fe pairs at 3.60 Å and half at 8.63 Å)", "energy_meV_per_magnetic_atom": -4.3}, {"order": "spins opposed in half of the Fe–Fe pairs at 3.60 Å and all at 8.63 Å", "energy_meV_per_magnetic_atom": -4.3}, {"order": "spins opposed in all of the Fe–Fe pairs at 3.60 Å and all at 8.63 Å", "energy_meV_per_magnetic_atom": -0.8}, {"order": "parallel spins", "energy_meV_per_magnetic_atom": 0}]}, "structure": {"cell": {"a": 16.467, "b": 11.802, "c": 5.148, "beta": 105.66}, "sites": [["Bi", "4e", 0, 0.1621, 0.25], ["Bi", "8f", 0.1574, 0.3853, 0.4141], ["Fe", "4e", 0, 0.6067, 0.25], ["Cr", "8f", 0.1655, 0.1304, 0.9269], ["O", "8f", 0.0482, 0.3025, 0.5224], ["O", "8f", 0.0897, 0.0559, 0.7386], ["O", "8f", 0.0896, 0.4622, 0.0242], ["O", "8f", 0.1215, 0.2119, 0.1279], ["O", "8f", 0.208, 0.2058, 0.7337], ["O", "8f", 0.2404, 0.0513, 0.1173]], "relaxed_in": "r²SCAN+U (U = 2.5 eV on Fe and 1 eV on Cr)", "starting_structure": "a guess, made by putting other elements into another crystal's structure, and relaxing or resizing it with learned potentials"}, "ground_state": {"method": "r²SCAN+U", "program": "dft", "energy_above_hull_meV_per_atom": 0}, "notes_on_the_results": {"notes": ["By their coarse meshes of k-points, the list's energies can be several meV off.", "Spins are opposed in half of the Fe–Fe pairs at 3.60 Å and in all at 5.15 Å. The spins form (001) layers 2.5 Å apart, two up and two down.", "This is the lowest state found from ten collinear starts. The list's distances and energies, per Fe, are from rougher runs with fewer k-points, on the structure relaxed from parallel spins. With the two compared states relaxed and with the full k-points, this state lies 4.5 meV per Fe below parallel spins. The list leaves out further states, from −0.7 up."]}}